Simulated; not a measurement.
{"formula": "In2SiSe3", "space_group": "P-1", "property": "band gap under pressure", "method": {"name": "r²SCAN+rVV10, from cells of slightly less and more volume with the shape and atoms relaxed, at 0 K", "program": "dft", "known_error": "In our tests of r²SCAN on nine mostly stiff crystals without moments, the gap's dE/d ln V was on average 1.0 eV from the measured one and its dE/dP 7 meV per GPa, though a soft crystal's error per GPa can be many times that."}, "caution": "The crystal's structure or ground state is in some doubt; see the notes after the results.", "structure": {"cell": {"a": 6.634, "b": 6.915, "c": 8.846, "alpha": 108.19, "beta": 94, "gamma": 117.41}, "sites": [["In", "2i", 0.0969, 0.3613, 0.1745], ["In", "2i", 0.3777, 0.263, 0.5645], ["Si", "2i", 0.4561, 0.0332, 0.1708], ["Se", "2i", 0.1023, 0.9493, 0.2184], ["Se", "2i", 0.2632, 0.8162, 0.6001], ["Se", "2i", 0.4302, 0.711, 0.966]], "relaxed_in": "r²SCAN+rVV10", "starting_structure": "a guess, made by putting other elements into another crystal's structure, and relaxing or resizing it with learned potentials"}, "values": {"gap_slope_with_pressure_meV_per_GPa": -160, "gap_slope_with_log_volume_eV": 2.97, "least_direct_gap_slope_with_log_volume_eV": 2.91, "hydrostatic_bulk_modulus_GPa": 18.6}, "ground_state": {"method": "r²SCAN+rVV10", "program": "dft", "energy_above_hull_meV_per_atom": 149, "band_gap_eV": 0.68, "magnetic_order": "none"}, "notes_on_the_results": {"notes": ["With 2% less and more volume (steps of 0.02 in ln V), and the shape and atoms relaxed, the pressure changes by +0.40 and −0.35 GPa, which is a bulk modulus of 18.6 GPa. Each 1% of volume changes a by 0.37%, b by 0.35% and c by 0.23%, and the angles too.", "The r²SCAN+rVV10 gap changes by −57 meV when squeezed and by +62 meV when stretched, so dE/d ln V is 2.97 eV and dE/dP is −160.0 meV per GPa.", "The least direct gap changes by −56 meV when squeezed and by +61 meV when stretched, so its dE/d ln V is 2.91 eV and its dE/dP is −156.5 meV per GPa.", "The remaining notes are on the crystal's structure and ground state.", "At its size, the gap in r²SCAN+rVV10 is typically 20 to 40% too narrow, by our tests, and can be under half the real one."]}, "run_times": {"this_property": ["r²SCAN+rVV10 relaxation in a fixed cell, 11 runs (12 atoms, 140 k-points): from 11 s (1 step) to 58 s (6 steps) on 16 vCPUs (AMD EPYC), summing to 6.7 min.", "r²SCAN+rVV10 single point with band energies, 3 runs (12 atoms, 80 k-points): from 12 s (bands at 72 k-points) to 14 s (bands at 80 k-points) on 16 vCPUs (AMD EPYC), summing to 39 s.", "Together these used 2.0 vCPU-hours."]}}